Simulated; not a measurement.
{"formula": "BaMg2ZnSe4", "space_group": "Cmcm", "property": "refractive index and optical absorption", "method": {"name": "r²SCAN+rVV10 by independent particles, moved to HSE06's gap, without excitons, local fields, phonons or spin–orbit coupling", "program": "dft", "known_error": "In our tests on 54 crystals with direct gaps over 1.2 eV, it missed the refractive index measured below the gap by 3% on average, while Abbe numbers were about a quarter too high, and absorption near the edge was often only half the measured."}, "notes": ["The onsets share the error of HSE06's gap. In our tests on 150 semiconductors to which it gave 1 to 4 eV, HSE06 missed the measured gap by 0.3 eV on average, and was up to about 1 eV too narrow in ionic ones.", "Coordinates of k are in the reciprocal axes of the conventional cell.", "The remaining notes are on the crystal's structure and ground state.", "The gap in r²SCAN+rVV10 is typically 20 to 30% too narrow, by our tests."], "caution": "Some of these results are doubtful; see the notes after them.", "structure": {"cell": {"a": 4.03, "b": 13.692, "c": 13.946}, "sites": [["Ba", "4c", 0, 0.122, 0.25], ["Mg", "8f", 0, 0.3749, 0.0509], ["Zn", "4c", 0, 0.8417, 0.25], ["Se", "4a", 0, 0, 0], ["Se", "4c", 0, 0.441, 0.25], ["Se", "8f", 0, 0.2565, 0.6074]], "relaxed_in": "r²SCAN+rVV10", "starting_structure": "a calculated one from the Alexandria database"}, "values": {"refractive_index_at_long_wavelengths": 2.43, "electronic_permittivity": 5.9, "refractive_index_at_589_nm": 2.56, "refractive_index_at_589_nm_by_polarisation": {"along a": 2.57, "along b": 2.55, "along c": 2.57}, "birefringence_at_long_wavelengths": 0.015, "birefringence_at_589_nm": 0.022, "abbe_number": 14, "onset_of_direct_absorption_at_1_per_μm_eV": 3.15, "onset_above_band_gap_eV": 0.47, "onset_of_direct_absorption_at_10_per_μm_eV": 3.91, "direct_absorption_at_589_nm_per_μm": 0, "efficiency_of_an_ideal_solar_cell_0.5_μm_thick_by_direct_absorption_percent": 2.7}, "ground_state": {"method": "r²SCAN+rVV10", "program": "dft", "energy_above_hull_meV_per_atom": 77, "magnetic_order": "none"}, "notes_on_the_results": {"notes": ["Every transition is moved up by 0.42 eV, which makes the least direct gap 2.95 eV, as in HSE06. The band gap in HSE06 is 2.68 eV, and without phonons nothing is absorbed between the two.", "The transition across r²SCAN+rVV10's least direct gap, at a point near k = (0, 0.67, 0), is weak: its Kane energy 2|p|²/m is 0.05 eV, as a mean over polarisations (0.00 along a, 0.00 along b and 0.15 along c). The first transition at that point whose mean Kane energy is 1 eV or more lies 1.11 eV higher.", "Some polarisation reaches 1 per μm at 3.08 eV, and at 3.39 eV all of them do, a spread of 0.30 eV. By axis, it is first reached at 3.28 eV along a, 3.39 eV along b and 3.08 eV along c.", "Up to 10 eV, the mean ε₂, smoothed by 0.1 eV, has a peak of 12 at 5.3 eV.", "Sunlight (AM1.5G) offers 4.2 mA/cm² above the band gap of 2.68 eV, of which a film 500 nm thick on a mirror, with no reflection at its front, absorbs 1.3 by direct transitions. With only the radiative loss of a perfect absorber with that gap, a film's efficiency would be 2.7%.", "Spin–orbit coupling, which is left out, narrows the band gap by 0.08 eV, and may move the onsets by as much."]}, "run_times": {"this_property": ["HSE06 single point with band energies (16 atoms, 24 k-points, bands at 3 k-points): 25 s on 16 vCPUs (AMD EPYC).", "r²SCAN+rVV10 single point with independent-particle optics (16 atoms, 48 k-points, 24-point k-mesh for the optics, 187 bands, k·p interpolation between the k-points): 1.9 min on 4 vCPUs (AMD EPYC).", "r²SCAN+rVV10 single point with independent-particle optics (16 atoms, 48 k-points, 1 k-point for the optics, 42 empty bands): 46 s on 4 vCPUs (AMD EPYC).", "Together these used 17 vCPU-minutes."]}}